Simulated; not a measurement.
{"formula": "Hf2CrPd9", "space_group": "P4/mmm", "property": "Bader charges", "method": {"name": "r²SCAN, with Bader's analysis of the density", "program": "our DFT code", "known_error": "In our tests on over 100 crystals, our DFT code's and VASP's mean charges of an element differed by 0.01 e in the median, and by about 0.3 e at most, in perchlorates, where our DFT code's match a calculation with all the electrons."}, "notes": ["Sites are numbered by element in the order of the structure's list, and are given only where an element's atoms differ by 0.05 e or more.", "A Bader charge is not an oxidation state: in a salt it's usually smaller, and in an alloy it also counts how the atoms share the space.", "Our own script averages the atoms' charges, and gives any maximum of the density on a bond between two like atoms of a non-metal or metalloid to those atoms.", "Electrons between the atoms, as in an electride, count as an atom's unless the density has a maximum there.", "The values leave out spin–orbit coupling.", "The remaining notes are on the crystal's structure and ground state.", "r²SCAN can give a metal moments that are too large, or that the real one lacks, and can choose the wrong order."], "caution": "The crystal's structure or ground state is in some doubt; see the notes after the results.", "structure": {"cell": {"a": 3.964, "c": 11.838}, "sites": [["Hf", "2g", 0, 0, 0.3279], ["Cr", "1a", 0, 0, 0], ["Pd", "1c", 0.5, 0.5, 0], ["Pd", "2e", 0, 0.5, 0.5], ["Pd", "2h", 0.5, 0.5, 0.3334], ["Pd", "4i", 0, 0.5, 0.1659]], "relaxed_in": "r²SCAN", "starting_structure": "a calculated one from the Alexandria database"}, "values": {"mean_charges_e": {"Hf": 1.85, "Cr": 0.96, "Pd": -0.52}, "charges_of_unlike_sites_e": {"Pd1": -0.4, "Pd2": -0.57, "Pd3": -0.57, "Pd4": -0.49}, "mean_basin_volumes_Å3": {"Hf": 12.3, "Cr": 11.3, "Pd": 16.7}}, "ground_state": {"method": "r²SCAN", "program": "our DFT code", "energy_above_hull_meV_per_atom": 0, "magnetic_order": "antiferromagnetic"}, "notes_on_the_results": {"notes": ["The remaining notes are on the crystal's structure and ground state.", "A non-collinear magnetic order, of which none was calculated, is likely to be lower.", "In its magnetic order, a distortion shifts atoms by up to 0.01 Å, which is averaged out in the structure that is given."]}, "run_times": {"this_property": ["Our DFT code, r²SCAN single point with Bader charges (48 atoms, 256 k-points, spin-polarised): 5.5 min on 32 vCPUs (AMD EPYC)."]}}